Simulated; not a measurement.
{"material": "amorphous Zn₅₈Sn₄₂ oxide", "nominal_atomic_percent": {"O": 58.68, "Sn": 17.36, "Zn": 23.97}, "how_its_cells_were_made": "The learned potential PET-MAD-S 1.6 cooled 6 melts of about 100 atoms (starting temperature 2900 to 3700 K) at 64 to 82 K/ps, with its pressure corrected to DFT's, to 45% of their starting temperature, and then to 300 K in a few ps. VASP, in r²SCAN+rVV10 without spin, then relaxed each glass's atoms and volume at 0 K. Springs kept the hot anions from pairing. So fast a quench leaves more disorder than a real glass has, and the composition may really crystallise or unmix.", "cell": "Number 4 of 6. One cell's values scatter about the glass's.", "atoms_in_the_cell": {"O": 58, "Sn": 17, "Zn": 24}, "structure": {"method": "A learned potential's quench, last relaxed in r²SCAN+rVV10 by our DFT code.", "cubic_cell_side_angstrom": 10.61, "positions_angstrom": {"O": [[6.21, 4.58, 3.89], [9.22, 3.15, 0.03], [4.17, 7.82, 0.86], [1.6, 7.08, 1.97], [8.67, 9.09, 10.07], [1.36, 2.04, 2.83], [5.21, 4.31, 9.77], [4.05, 2.12, 1.12], [1.85, 2.38, 8.26], [6.41, 7.45, 2.72], [4.25, 7.11, 8.78], [7.71, 7.83, 5.12], [2.65, 5.26, 4.56], [0.14, 7.83, 4.79], [3.43, 9.82, 8.75], [9.86, 8.46, 2.11], [7.77, 5.05, 8.69], [1.22, 2.59, 0.32], [3.56, 4.3, 7.04], [6.38, 1.84, 3.02], [8.14, 3.43, 5.94], [4.51, 10.35, 3.32], [5.59, 2.55, 6.07], [5.18, 6.04, 5.96], [6.63, 6.67, 0.04], [9.41, 1.75, 7.83], [1.57, 5.96, 7.25], [5.29, 8.88, 5.83], [0.03, 0.39, 9.75], [6.84, 1.86, 9.67], [2.72, 8.06, 6.36], [6.85, 4.07, 1.35], [0.9, 2.81, 5.46], [0.64, 4.5, 2.21], [1.18, 10.37, 7.13], [7.06, 0.35, 5.12], [1.53, 9.96, 1.25], [4.37, 1.81, 8.6], [1.21, 7.94, 9.58], [1.75, 9.91, 4.25], [9.78, 5.37, 5.49], [4.0, 4.99, 1.67], [4.02, 7.81, 3.66], [8.95, 2.88, 3.28], [8.72, 5.92, 2.9], [5.67, 9.99, 0.14], [9.46, 0.84, 1.72], [9.79, 0.61, 4.65], [6.51, 10.54, 7.94], [3.64, 0.57, 5.77], [7.38, 9.83, 2.53], [2.48, 5.22, 9.89], [4.04, 2.9, 3.92], [0.02, 4.24, 8.39], [6.86, 8.0, 8.11], [9.71, 6.24, 10.53], [9.14, 9.35, 6.79], [9.62, 6.83, 7.95]], "Sn": [[7.15, 9.32, 6.47], [10.3, 2.74, 1.76], [5.21, 3.36, 2.26], [8.15, 7.09, 9.34], [8.18, 0.84, 3.38], [5.27, 1.18, 4.6], [2.9, 0.78, 7.67], [3.52, 9.25, 4.92], [7.29, 3.74, 10.06], [5.49, 9.07, 1.98], [4.74, 4.2, 5.34], [10.15, 9.83, 0.68], [8.33, 4.52, 4.29], [0.59, 6.09, 9.11], [4.62, 6.09, 10.48], [0.02, 2.4, 9.27], [3.56, 6.39, 7.08]], "Zn": [[6.19, 1.8, 7.71], [0.98, 8.57, 3.08], [5.8, 7.28, 4.6], [1.04, 6.22, 5.28], [9.61, 2.12, 5.95], [1.5, 3.89, 6.93], [7.37, 10.48, 9.73], [3.58, 3.58, 8.94], [9.02, 4.63, 7.25], [9.9, 10.44, 8.09], [2.36, 1.12, 1.41], [0.09, 9.62, 5.55], [4.97, 1.16, 10.34], [7.18, 5.97, 1.76], [9.31, 7.28, 6.08], [2.33, 8.3, 0.53], [1.71, 3.72, 3.85], [10.37, 6.31, 1.79], [1.91, 8.76, 8.04], [2.16, 4.29, 0.94], [3.11, 6.33, 2.91], [5.19, 8.94, 8.82], [8.3, 8.14, 3.25], [1.19, 1.11, 4.49]]}}, "density": {"method": "The volume that VASP's r²SCAN+rVV10 gave after the learned potential's quench.", "known_error": "It was 4% from the measured density (root mean square) in 45 oxide glasses and dense films.", "g_per_cm3": 6.28}, "thermal_conductivity": {"method": "Calculated by the harmonic theory of Allen and Feldman, in r²SCAN+rVV10 without spin, by our plane-wave PAW DFT code. That relaxed the cell's atoms again at its volume, to 0.003 eV/Å, and found its force constants by perturbation theory, at 500 eV and Γ. They were interpolated to 4×4×4 wavevectors, with the long-ranged forces of the Born charges. A mode's diffusivity sums its couplings to the others by the heat flux, and we gave that sum's delta function a Gaussian's standard deviation of 1 meV, which is four spacings of the lower half of the modes. The modes have Bose–Einstein statistics, and the structure is frozen at every temperature. Anharmonicity, the long free paths of sound waves, any electrons' heat and a film's interfaces are left out.", "known_error": "It usually reads low, and it failed its check on films. For about 55 bulk oxide glasses at room temperature, it gave a median 0.8 of the measured value, and 0.65 to 1.1 for eight in ten. About a quarter of those were measured as diffusivities, which we multiplied by our own heat capacities. For 19 oxide and nitride films the median was 0.8 too, but that range was 0.5 to 1.6, and it predicted the changes between one laboratory's films no better than assuming none. In–Zn and In–Ga–Zn oxides read 0.45 to 0.75, and no oxide of Hf or Zr could be checked. Other temperatures are nearly unchecked, and the cold values can be much lower still, as Si₃N₄'s was at 100 K.", "at_300_k_w_per_m_k": 0.85, "along_x_y_and_z_at_300_k_w_per_m_k": [0.79, 0.903, 0.855], "by_temperature_w_per_m_k": {"100 K": 0.471, "150 K": 0.624, "200 K": 0.729, "250 K": 0.8, "300 K": 0.85, "400 K": 0.91, "500 K": 0.942, "600 K": 0.961}}, "dielectric_response": {"method": "Perturbation theory in r²SCAN+rVV10 by our DFT code, on a shifted 2×2×2 mesh, with the ions' part from the harmonic modes at Γ. One soft mode can dominate that part in a cell.", "known_error": "These weren't themselves checked against measurements. In 356 oxide cells both constants were a median 2% above those of a method in VASP, whose static constant erred by about 25% against measured oxides. That one was 1.6 to 1.8 times too high for five of nine films with much La or Zr, and only 0.4 to 0.6 of the four highest measured constants, those of Nb₂O₅, SrTa₂O₆, LaLuO₃ and a bismuth borate.", "electronic_dielectric_constant": 4.39, "static_dielectric_constant": 14.4, "mean_born_charges_e": {"O": -2.08, "Sn": 4.04, "Zn": 2.17}}, "run_times": ["r²SCAN+rVV10 relaxation, perturbation theory with a field and Allen–Feldman sums in our DFT code (99 atoms): 587 s on 16 vCPUs (AMD EPYC)."]}